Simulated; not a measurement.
{"formula": "ZnGa4Al7", "space_group": "P-3m1", "property": "optical response and colour of a metal", "method": {"name": "r²SCAN", "program": "dft", "known_error": "In our tests on 21 metals, its reflectance near 633 nm missed the measured one by 4 percentage points in the median, but by 19 to 28 in copper, TiN and AuAl₂, and in an earlier test by 38 in VN."}, "notes": ["The spectrum is that of independent particles, without local fields or spin–orbit coupling. The free electrons' damping isn't calculated, but taken as 0.1 eV. The transitions between bands are smeared by 0.1 eV, and their lifetimes, which would smooth peaks and dips, are left out.", "A reflectance is a flat surface's at normal incidence, and the colour is that of its mirror reflection in daylight. They and ε are means over polarisations. The film is free-standing and has that mean ε, and the sunlight is AM1.5G. The sphere is far smaller than the wavelength, and a value for a range is a mean over photon energy.", "The lowest plasmon is taken as the first energy at which ε₁ rises through zero with an ε₂ under 2, or under 5 if that zero is sharp. The strongest peak of energy loss can lie far higher. Over 8 eV ε₁ often grazes zero, so the plasmon can be many eV wide, and another zero could have counted. Its energy hasn't been tested against measurement."], "values": {"unscreened_plasma_energy_of_free_electrons_eV": 10.48, "least_unscreened_plasma_energy_over_polarisations_eV": 10.43, "polarisation_of_plasmon_and_onset": "none, as they are those of the mean ε", "lowest_plasmon_eV": 14.89, "interband_onset_eV": null, "reflectance_percent": {"450 nm": 92, "550 nm": 91, "633 nm": 90, "650 nm": 90}, "permittivity_at_633_nm": {"ε1": -58, "ε2": 25}, "interband_ε2": {"0.5 eV": 243, "0.75 eV": 98, "1 eV": 53, "1.25 eV": 46, "1.5 eV": 39, "2 eV": 22, "3 eV": 6.0, "5 eV": 1.1}, "plasmonic_quality_−ε1/ε2_at_633_nm": 2.3, "colour_CIELAB": {"L*": 97, "a*": 0, "b*": 0, "C*": 1}, "sunlight_absorbed_by_an_opaque_piece_percent": 8, "daylight_through_a_10_nm_film_percent": 7, "width_of_hyperbolic_range_eV": 0.0, "absorption_of_a_small_sphere_in_water_um2_per_um3": {"400 to 700 nm": 2.2, "700 to 1350 nm": 0.68}, "mean_interband_ε2_from_800_to_2500_nm": 79}, "structure": {"cell": {"a": 2.856, "c": 27.479}, "sites": [["Zn", "1a", 0, 0, 0], ["Ga", "2d", "1/3", "2/3", 0.1637], ["Ga", "2d", "1/3", "2/3", 0.4154], ["Al", "1b", 0, 0, 0.5], ["Al", "2c", 0, 0, 0.2481], ["Al", "2d", "1/3", "2/3", 0.6691], ["Al", "2d", "1/3", "2/3", 0.9201]], "relaxed_in": "r²SCAN", "starting_structure": "a calculated one from the Alexandria database"}, "ground_state": {"method": "r²SCAN", "program": "dft", "energy_above_hull_meV_per_atom": 69, "magnetic_order": "none"}, "notes_on_the_results": {"notes": ["The free electrons' plasma energy is 10.48 eV (10.5 across c and 10.4 along c). With the transitions between bands, the lowest plasmon lies at 14.89 eV, where the mean ε₁ rises through zero and ε₂, with the free electrons' part, is 0.09.", "The mean ε₂ of the transitions between bands is already over 1 at 0.3 eV, the lowest energy that is looked at, so no onset is given. A clear window, in which it stays under 1 just above the plasmon, is looked for only where the plasmon lies under 5 eV.", "The absorption of a small sphere of it in water has no strong, clear peak between 0.5 and 5 eV, but rises to 18 μm² per μm³ by 5 eV. The sphere's plasmon needs ε₁ near −3.5 and a small ε₂."]}, "run_times": {"this_property": ["r²SCAN single point with independent-particle optics (12 atoms, 441 k-points, 108 bands, k·p interpolation between the k-points): 2.6 min on 4 vCPUs (AMD EPYC)."]}}